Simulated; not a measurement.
{"formula": "Hf2Co2Ir2ZnIn", "space_group": "P-4m2", "property": "magnetic ground state among collinear orders", "method": {"name": "r²SCAN", "program": "dft", "known_error": "On metals of V to Ni other than oxides and halides in our tests, it told rightly whether a magnet has a net moment or is an antiferromagnet in 82 of 96, made strong magnets' net moments 14% too large on average, and gave moments to 13 of 22 that have no magnetic order. Its competing phases and elements may have used any of our builds. Put on one zero, their energies agreed within 0.13 meV per atom in nine of ten, but about one magnetic run in fifty ended in another state."}, "notes": ["The moments are spins alone, and a site's is that within a sphere whose radius is about 0.4 of its atom's shortest bond.", "The values with spin–orbit coupling rest on a further run, with no atom moved and the spins started along c. All the others leave it out.", "r²SCAN puts the magnetic metals Cr, Fe and Co too low in energy beside many of their compounds, so one that has been made can seem unstable, most of all where that element is among its competing phases.", "Plain r²SCAN's moments in the antiferromagnetic metals that we tested were about right where the measured ones are large, but 1 to 2 μB too high where those are about 2 μB or less. Plain r²SCAN also gives moments, small or large, to many metals that have no magnetic order."], "caution": "Some of these results are doubtful; see the notes after them.", "values": {"magnetic_order": "antiferromagnetic", "kind_of_order_is_decided_in_this_method": true, "net_moment_μB_per_formula_unit": 0.0, "site_moments_μB": {"Co": [1.4, -1.4], "Ir": [0.11, -0.11]}, "with_spin_orbit": {"sizes_of_spin_moments_μB": {"Co": 1.39}}, "without_it_on_the_same_k_points": {"sizes_of_spin_moments_μB": {"Co": 1.39}}, "list_of_orders": [{"order": "the ground state's order (spins opposed in half of the Co–Co pairs at 4.36 Å, all at 4.44 Å, half at 4.53 Å and none at 6.29 Å)", "energy_meV_per_magnetic_atom": -55}, {"order": "spins opposed in all of the Co–Co pairs at 4.36 Å, none at 4.44 Å, all at 4.53 Å and none at 6.29 Å", "energy_meV_per_magnetic_atom": -53}, {"order": "spins opposed in half of the Co–Co pairs at 4.36 Å, all at 4.44 Å, half at 4.53 Å and all at 6.29 Å", "energy_meV_per_magnetic_atom": -20}, {"order": "parallel spins", "energy_meV_per_magnetic_atom": 0}]}, "structure": {"cell": {"a": 4.437, "c": 6.301}, "sites": [["Hf", "1a", 0, 0, 0], ["Hf", "1c", 0.5, 0.5, 0.5], ["Co", "2g", 0, 0.5, 0.2409], ["Ir", "2g", 0, 0.5, 0.7568], ["Zn", "1b", 0.5, 0.5, 0], ["In", "1d", 0, 0, 0.5]], "relaxed_in": "r²SCAN", "starting_structure": "a calculated one from the Open Quantum Materials Database"}, "ground_state": {"method": "r²SCAN", "program": "dft", "energy_above_hull_meV_per_atom": 38}, "notes_on_the_results": {"notes": ["By their coarse meshes of k-points, the list's energies can be several meV off.", "Spins are opposed in half of the Co–Co pairs at 4.37 Å and in all at 4.44 Å. The spins form alternating (110) layers, 3.1 Å apart.", "This is the lowest state found from nine collinear starts. The list's distances and energies, per Co, are from rougher runs with fewer k-points, on the structure relaxed from parallel spins. With the two compared states relaxed and with the full k-points, this state lies 54 meV per Co below parallel spins. The list leaves out further states, from +0.6 up."]}}